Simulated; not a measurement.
{"formula": "Mn(PO4)F", "space_group": "P-1", "property": "dielectric response", "method": {"name": "r²SCAN+U (U = 1.7 eV on Mn) finite displacements for the vibrations and the Born charges, by forces and Berry phases, and HSE06 perturbation theory for the electronic permittivity, at 0 K, in its magnetic order", "program": "dft", "known_error": "In our tests of this method on magnetic insulators in which HSE06 gave a value, most of them with a U, the electronic permittivity was typically 5% from the measured one (12 crystals, whose mean errors reached 10%), and the static one typically 7% (15, many measured at room temperature, whose mean errors reached 21%)."}, "notes": ["Perturbation theory here doesn't take r²SCAN with spin, so the electronic permittivity is HSE06's, on the same structure.", "The indices and the reflectance, at normal incidence, hold well below the gap and above the vibrations, and the polarisability is by Clausius and Mossotti's relation. A single permittivity is a mean over directions, and the single index and the reflectance follow from the mean electronic permittivity. The principal indices are listed lowest first, and the birefringence is their spread.", "Tensors have x along a and y in the plane of a and b, and a Born tensor is that of the atom at its site's listed position, with a row for each direction of the field. An element's sites are numbered in the structure's order.", "The listed frequencies are harmonic, at Γ and transverse, with each degenerate set given once. Stability away from Γ wasn't calculated.", "The remaining notes are on the crystal's structure and ground state.", "In our tests on oxides, the gap in r²SCAN with a U missed measured ones by 0.5 eV on average, and was about as often too wide as too narrow.", "r²SCAN+U can choose the wrong magnetic order, or give one to a crystal that really has none."], "caution": "Some of these results are doubtful; see the notes after them.", "structure": {"cell": {"a": 5.014, "b": 5.062, "c": 7.04, "alpha": 109.58, "beta": 106.96, "gamma": 97.06}, "sites": [["Mn", "1a", 0, 0, 0], ["Mn", "1h", 0.5, 0.5, 0.5], ["P", "2i", 0.0599, 0.3805, 0.7364], ["O", "2i", 0.1458, 0.1658, 0.8395], ["O", "2i", 0.1617, 0.6906, 0.9088], ["O", "2i", 0.2051, 0.3467, 0.569], ["O", "2i", 0.2687, 0.7052, 0.3782], ["F", "2i", 0.3537, 0.183, 0.2323]], "relaxed_in": "r²SCAN+U (U = 1.7 eV on Mn)", "starting_structure": "a calculated one from the Materials Project"}, "values": {"static_permittivity": 10.8, "electronic_permittivity": 4.34, "ionic_permittivity": 6.44, "refractive_index": 2.08, "principal_refractive_indices": [1.948, 2.076, 2.219], "birefringence": 0.271, "reflectance_below_the_gap": 0.124, "electronic_polarisability_Å3_per_formula_unit": 9.82, "static_permittivity_tensor": [[9.46, -0.06, -0.65], [-0.06, 10.7, -0.6], [-0.65, -0.6, 12.2]], "electronic_permittivity_tensor": [[4.28, 0.02, -0.24], [0.02, 4.53, -0.48], [-0.24, -0.48, 4.22]], "born_charges_e": [{"site": "Mn1", "mean": 4.75, "tensor": [[3.08, -0.52, 0.21], [0.68, 5.9, -0.39], [0.07, 0.18, 5.27]]}, {"site": "Mn2", "mean": 4.91, "tensor": [[6.05, 0.31, 0.48], [0.55, 3.49, 0.15], [-0.78, -0.6, 5.2]]}, {"site": "P", "mean": 5.16, "tensor": [[4.86, 0.52, -1.89], [-1.17, 5.46, -0.45], [0.95, -0.22, 5.17]]}, {"site": "O1", "mean": -2.27, "tensor": [[-1.13, -0.5, 0.27], [0.02, -3.78, 1.49], [-0.06, 1.5, -1.9]]}, {"site": "O2", "mean": -2.06, "tensor": [[-1.35, 0.86, 0.68], [0.81, -2.78, -1.29], [0.34, -1.28, -2.04]]}, {"site": "O3", "mean": -2.36, "tensor": [[-3.52, -1.09, 2.06], [-0.84, -1.5, 0.62], [1.27, 0.6, -2.06]]}, {"site": "O4", "mean": -2.04, "tensor": [[-2.82, 0.54, -0.82], [0.9, -1.46, 0.49], [-1.34, 0.45, -1.84]]}, {"site": "F", "mean": -1.26, "tensor": [[-0.61, -0.23, -0.65], [-0.33, -0.62, -0.74], [-0.81, -0.84, -2.56]]}], "infrared_active_frequencies_cm-1": [159, 185, 251, 262, 267, 312, 331, 334, 376, 395, 451, 462, 482, 525, 581, 623, 656, 950, 958, 969, 1034], "permittivity_that_each_adds": [0.06, 0.13, 0.06, 0.41, 0.0, 0.18, 0.67, 0.88, 0.95, 0.23, 0.24, 0.56, 0.04, 0.35, 0.11, 0.02, 0.01, 0.35, 0.57, 0.57, 0.04], "other_optical_frequencies_cm-1": [122, 161, 202, 245, 294, 317, 336, 362, 406, 471, 517, 556, 578, 599, 1002, 1012, 1044, 1109], "highest_polar_longitudinal_frequency_cm-1": 1181}, "ground_state": {"method": "r²SCAN+U", "program": "dft", "energy_above_hull_meV_per_atom": 31, "magnetic_order": "ferromagnetic"}, "notes_on_the_results": {"notes": ["Of the 6.44 that the ions add to the mean permittivity, 0.95 comes from the vibration at 376 cm⁻¹ (kinetic energy 51% O and 32% Mn), 0.88 from that at 334 cm⁻¹ (51% Mn and 42% O) and 0.67 from that at 331 cm⁻¹ (56% O and 29% Mn). The lowest vibration that adds 0.1 or more is at 185 cm⁻¹ (69% O and 25% Mn), and adds 0.13. The polar vibrations' mean frequency, weighted by what each adds and taken over inverse squares, is 389 cm⁻¹. That leaves out those under 185 cm⁻¹, which together add only 0.06.", "The lowest optical vibration's kinetic energy is 76% O, 14% F and 10% P, and the highest one's 65% O and 34% P.", "Where the gap without exact exchange is narrow or closed, as it is here, HSE06's electronic permittivity can be far off.", "The structure's symmetry forbids piezoelectricity.", "For comparison, the crystal was relaxed again and calculated wholly in PBEsol, with a U of 3.9 eV on Mn. Its volume there is 1.4% larger. Its gap on the k-mesh is then 0.23 eV. That gives a mean electronic permittivity of 7.65 and a static one of 14.3, with the lowest vibration at 112 cm⁻¹. That relaxation, and any run in PBEsol with phonons or Berry phases, count in this record's times, but not in its values."]}, "run_times": {"this_property": ["r²SCAN+U finite-difference Γ-point phonons with their ground state (14 atoms, 180 k-points, spin-polarised): 6.5 min on 16 vCPUs (AMD EPYC).", "r²SCAN+U single point with Berry-phase polarisation, 43 runs (14 atoms, 384 k-points, spin-polarised): 21 to 41 s each on 16 vCPUs (AMD EPYC), summing to 22 min.", "HSE06 single point (14 atoms, 60 k-points, spin-polarised): 23 s on 16 vCPUs (AMD EPYC).", "HSE06 DFPT permittivity and Born charges with their ground state (14 atoms, 60 k-points, further k-points of its own for the field's response, spin-polarised): 5.5 min on 32 vCPUs (AMD EPYC).", "PBEsol+U single point, 12 runs (14 atoms, spin-polarised): from 10 s (45 k-points, light settings) to 24 s (72 k-points) on 4 vCPUs (AMD EPYC), summing to 3.4 min.", "PBEsol+U single point, 2 runs (14 atoms, spin-polarised): 18 s (360 k-points) and 18 s (280 k-points) on 16 vCPUs (AMD EPYC).", "PBEsol+U search for the lowest filling of the orbitals, 2 runs (14 atoms, 18 k-points, spin-polarised, light settings): 8 to 10 s each on 4 vCPUs (AMD EPYC).", "PBEsol+U relaxation (14 atoms, 140 k-points, spin-polarised, 6 steps): 28 s on 16 vCPUs (AMD EPYC).", "PBEsol+U single point with band energies, 3 runs (14 atoms, 280 k-points, spin-polarised): from 16 s (bands at 15 k-points) to 23 s (bands at 429 k-points) on 16 vCPUs (AMD EPYC), summing to 57 s.", "PBEsol+U DFPT Γ-point phonons, permittivity and Born charges with their ground state (14 atoms, 280 k-points, further k-points of its own for the field's response, spin-polarised): 4.2 min on 16 vCPUs (AMD EPYC).", "Together these used 13 vCPU-hours."]}}